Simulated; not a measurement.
{"property": "capture of carriers at a defect's level", "host": "rutile SnO₂", "formula": "SnO2", "space_group": "P4_2/mnm", "defect": "Ru on a site of Sn", "symbol": "Ru_Sn", "level": "(+1/0)", "series": ["Capture at the levels of Ru_Sn in rutile SnO₂", "Capture at the (+1/0) level of Ru_Sn in rutile SnO₂, alone and with a neighbouring defect", "Capture at the (+1/0) level of defects on a site of Sn in rutile SnO₂", "Capture at the (+1/0) level of Ru on a cation's site, in several hosts"], "method": "Every value is calculated by DFT, and not measured, in our plane-wave PAW DFT code. Each is under its method's name: the screened hybrid HSE06; DD-r²SCAN, which is r²SCAN with a share of 1/ε∞ = 0.243 of unscreened exact exchange; the middle-range hybrid HISS; or plain r²SCAN, whose gap is too narrow. The cell has 120 sites, on r²SCAN's lattice, with one mean-value k-point and smooth cutoffs centred on 510 eV (HSE06 and HISS) and 540 eV (DD-r²SCAN and r²SCAN). Each charge's start came from a search of many sites, shapes and spins in r²SCAN and HSE06. HSE06 relaxed those starts. To find two states that a downhill path joins, one charge's structure is then given the other charge and relaxed. Each method relaxed both states at those spins, and followed each along the line through the minima, with closed shells kept unpolarised. Lower electronic states were searched for at both minima's structures, and not at the other points. The points take a looser SCF tolerance than the default, which moved a test's energy by under 0.2 meV. Where the carrier leaves its orbital on the defect, the difference of the two curves is extended as a straight line. Levels have Kumagai and Oba's correction (Phys. Rev. B 89, 195205), and count from that method's own band edges. The ions beyond the cell are added, as a second vibration that a point charge displaces, to the relaxation energies, Huang–Rhys factors, light, barriers and cross-sections. Cross-sections follow Alkauskas, Yan and Van de Walle (Phys. Rev. B 90, 075202), on each method's anharmonic curves. All take HSE06's electron–phonon coupling with the bands within 26 meV of the edge, uncorrected for the cell's charge, and a point charge's Sommerfeld factor at HSE06's harmonic mean mass. That analysis is by our own code. There is no spin–orbit coupling, dispersion term, vibrational entropy or narrowing of the gap by vibrations.", "lab_check": {"result": "This kind missed most of the marks that were set before it was compared with measurements. Only its levels passed. The figures are HSE06's, mostly for Si, Ge and GaN, and no gate oxide or silicon nitride was checked.", "levels": "Passed in HSE06 and DD-r²SCAN, and missed in the other two. 55 of 57 were found, and missed by 0.13 eV on average (10% of the gap), and by up to 0.67. DD-r²SCAN's missed by 0.13, HISS's by 0.18 and r²SCAN's by 0.28. Differences within a host missed by 0.14 eV, which is 90% of their mean size, though those over 0.2 eV had the right sign in 93% of pairs. The only three in oxides (Ga₂O₃ and ZnO) were all about 0.4 eV too shallow (34 to 71% of their depth). HSE06's gaps of GaN and AlN are 8% too narrow, and the other hybrids' 5 to 16% too wide. Oxides' gaps may be further off.", "relaxation_energies": "Missed. 20 were too large by 0.17 eV on average (53% of the measured mean), as an offset and not a factor, and the other hybrids' were larger still. In GaN about 0.07 eV of that comes from how the measured ones are defined. Changes within a host were good to 28%, and those over 0.1 eV had the right sign in 96% of pairs. Ten phonon energies were 37% too low, largely as they leave out the ions beyond the cell.", "light": "Missed. All 16 energies were too low, by 0.45 eV on average (17%; DD-r²SCAN's missed by 12% and HISS's by 11%) and by up to 1.3 in ZnO, though changes over 0.2 eV within a host all had the right sign. Ten widths in GaN were within 11% on average, but their order was unreliable.", "cross_sections": "Missed badly. 30 of 44 got a value. The 16 that release under three times their relaxation energy were off by a median factor of 10, and by up to 10⁵. The other 14 were off by a median factor of about 6,000, and by up to 10¹⁰ or more, nearly all too low, as were all 7 at attractive centres.", "barriers": "Missed. The cross-sections' own had a value for only 11, which missed by 0.02 eV on average, or as much as their size. Of the 16 classical barriers on the curves, 8 were under 0.1 eV, and the rest were 0.12 to 2.3 eV. So a high barrier or a small cross-section here doesn't show that the real capture is slow."}, "known_error": "A random sample, of 69 levels of 25 defects, was repeated in HSE06 in a cell about twice as large, at one k-point. In gaps over 2 eV the levels moved by 0.3% of the gap on average, the relaxation energies by 1.5% of their mean and the barriers by 5% of theirs. In narrower gaps those were 1.3%, 7% and 27%, the last mostly in a few cases. Cross-sections typically moved under twofold, but at worst by over 10⁵ (in Ge). By the later, fuller set of those repeats, about one in nine distances between the minima, and one in seven Huang–Rhys factors, moved by 10% or more. Searching 26 crossings in all coordinates changed their barriers by about 20% of their mean, and lowered 5 by over 0.1 eV. In a small cell, VASP's HSE06 repeated 172 sums of the two relaxation energies to 0.3% of their mean in the wider gaps, and to 0.5% in the narrower. In one more it ended in another electronic state, and was 55% higher. A barrier that rests on an extended curve is rough. Searching 47 defects again, with three times the random moves, found a state that was over 0.1 eV lower at 5 of their 154 stable charges (3%), all in oxides.", "definitions": "Q is the mass-weighted distance along the straight line from the higher charge's minimum (x = 0) to the lower's (x = 1). A charge's relaxation energy is its energy at the other's structure above its own minimum. Its phonon energy is from the cell's curvature along Q about that minimum, and its Huang–Rhys factor counts the phonons in its relaxation. A barrier on the curves is the least classical energy at which the two states meet, with the carrier at its band's edge. Tunnelling or a crossing off the line can make a real activation energy far lower, and a repulsive centre's field adds to it. Marcus's is (released − λ)²/4λ, for the mean relaxation energy λ, where the two are within twofold. A capture is inverted if it releases more than the final charge's relaxation energy. Light's energies are vertical ones, between the level and that band's edge. They're given where they lie in the gap and both charges keep the carrier on the defect, and don't show that it glows. A width is at half height, for a Gaussian. It takes one vibration along the line for all those in the cell, and so is narrower than they would give wherever soft and stiff ones both take part. A cross-section is for direct capture by many phonons alone, into one final structure, and is the coefficient over √(3kT/m), with the density-of-states mass. It leaves out capture through excited or hydrogen-like states, other vibrations, Auger capture and light, so a real one can be far larger. The carrier is taken to be in its band, though many oxides trap holes by themselves. A host's atom between the sites, with an empty site beside it, has sometimes just swung aside by about 1 Å, with its bonds whole. A small v is a vacancy.", "band_gap_eV": {"HSE06": 2.86, "DD-r²SCAN": 3.99, "HISS": 4.05, "r²SCAN": 1.78}, "level_above_valence_band_eV": {"HSE06": 1.36, "DD-r²SCAN": 1.89, "HISS": 1.68, "r²SCAN": 0.82}, "distance_between_the_minima_u½Å": {"HSE06": 1.44, "DD-r²SCAN": 1.44, "HISS": 1.45, "r²SCAN": 1.37}, "longest_move_of_an_atom_Å": {"HSE06": 0.07, "DD-r²SCAN": 0.07, "HISS": 0.07, "r²SCAN": 0.06}, "part_of_each_relaxation_energy_from_ions_beyond_the_cell_eV": 0.28, "states": [{"charge": 1, "net_spin_μB": 3, "structure_in_HSE06": "One Ru lies on a 6-fold site of Sn, with 6 O at 1.95 to 1.97 Å.", "relaxation_energy_eV": {"HSE06": 0.68, "DD-r²SCAN": 0.71, "HISS": 0.76, "r²SCAN": 0.61}, "phonon_energy_meV": {"HSE06": 40, "DD-r²SCAN": 42, "HISS": 44, "r²SCAN": 38}, "Huang_Rhys_factor": {"HSE06": 13.0, "DD-r²SCAN": 14.0, "HISS": 14.0, "r²SCAN": 12.0}}, {"charge": 0, "net_spin_μB": 2, "structure_in_HSE06": "One Ru lies on a 6-fold site of Sn, with 6 O at 1.98 to 2.01 Å.", "relaxation_energy_eV": {"HSE06": 0.69, "DD-r²SCAN": 0.73, "HISS": 0.78, "r²SCAN": 0.62}, "phonon_energy_meV": {"HSE06": 41, "DD-r²SCAN": 43, "HISS": 44, "r²SCAN": 39}, "Huang_Rhys_factor": {"HSE06": 14.0, "DD-r²SCAN": 14.0, "HISS": 15.0, "r²SCAN": 12.0}}], "electron_capture": {"reaction": "Ru_Sn(+1) + e⁻ → Ru_Sn(0)", "centre": "attractive", "energy_released_eV": {"HSE06": 1.5, "DD-r²SCAN": 2.1, "HISS": 2.37, "r²SCAN": 0.95}, "barrier_on_the_curves_eV": {"r²SCAN": 0.04}, "Marcus's_barrier_eV": {"HSE06": 0.24, "DD-r²SCAN": 0.65, "HISS": 0.84, "r²SCAN": 0.05}, "emitted_light_eV": {"HSE06": 0.81, "DD-r²SCAN": 1.37, "HISS": 1.6, "r²SCAN": 0.33}, "its_width_at_0_K_eV": {"HSE06": 0.46, "DD-r²SCAN": 0.48, "HISS": 0.5}, "absorbed_light_that_frees_the_carrier_eV": {"HSE06": 2.18, "DD-r²SCAN": 2.81, "HISS": 3.13, "r²SCAN": 1.56}, "doubts_on_the_cross_section": "An attractive centre often captures much faster through its hydrogen-like states.", "direct_multiphonon_cross_section_at_300_K_cm²": {"HSE06": 1.2e-17, "DD-r²SCAN": 8.9e-21, "HISS": 4.2e-22, "r²SCAN": 5.8e-16}, "its_range_among_the_hybrids_in_decades": 4.5, "in_HSE06": {"coupling_eV_per_u½Å": 0.0099, "coupling_taken_at": "Ru_Sn(0)", "Sommerfeld_factor_at_300_K": 7.0, "coefficient_at_300_K_cm³_per_s": 3e-10, "cross_section_cm²": {"150 K": 1.1e-17, "450 K": 1.9e-17}, "its_activation_energy_near_300_K_eV": 0.02}}, "hole_capture": {"reaction": "Ru_Sn(0) + h⁺ → Ru_Sn(+1)", "centre": "neutral", "energy_released_eV": {"HSE06": 1.36, "DD-r²SCAN": 1.89, "HISS": 1.68, "r²SCAN": 0.82}, "barrier_on_the_curves_eV": {"r²SCAN": 0.02}, "Marcus's_barrier_eV": {"HSE06": 0.17, "DD-r²SCAN": 0.47, "HISS": 0.27, "r²SCAN": 0.02}, "emitted_light_eV": {"HSE06": 0.68, "DD-r²SCAN": 1.18, "HISS": 0.92, "r²SCAN": 0.22}, "its_width_at_0_K_eV": {"HSE06": 0.46, "DD-r²SCAN": 0.47, "HISS": 0.48}, "absorbed_light_that_frees_the_carrier_eV": {"HSE06": 2.05, "DD-r²SCAN": 2.62, "HISS": 2.46, "r²SCAN": 1.44}, "doubts_on_the_cross_section": "The coupling along the line is very weak, as it is where symmetry forbids it, so other vibrations, or a band just past the edge, may carry the capture. With the coupling at Ru_Sn(0) instead, HSE06 gives 3.7e-21 cm².", "direct_multiphonon_cross_section_at_300_K_cm²": {"HSE06": 3.8e-19, "DD-r²SCAN": 8.9e-22, "HISS": 3.7e-20, "r²SCAN": 9.9e-18}, "its_range_among_the_hybrids_in_decades": 2.6, "in_HSE06": {"coupling_eV_per_u½Å": 0.0016, "coupling_taken_at": "Ru_Sn(+1)", "Sommerfeld_factor_at_300_K": 1.0, "coefficient_at_300_K_cm³_per_s": 3.8e-12, "cross_section_cm²": {"150 K": 2.9e-19, "450 K": 6e-19}, "its_activation_energy_near_300_K_eV": 0.02}}, "agreement_between_methods": {"the_level_lies": {"in the gap's lower half": "HSE06, DD-r²SCAN, HISS and r²SCAN"}, "the_lower_barrier_on_the_curves_is": {"the hole's": "HSE06, DD-r²SCAN and HISS", "neither, within 0.05 eV or both too high": "r²SCAN"}, "the_electron's_capture_is": {"inverted": "HSE06, DD-r²SCAN, HISS and r²SCAN"}, "the_hole's_capture_is": {"inverted": "HSE06, DD-r²SCAN, HISS and r²SCAN"}, "range_of_λ_among_the_hybrids_as_percent_of_its_mean": 11}, "atoms_in_HSE06": {"orbital_that_takes_the_carrier": "By Löwdin's projections at x = 0.5 and one k-point, which can make like atoms differ, it has 78% on Ru1 (mostly d), and 1% on the half of the atoms that is furthest from the defect.", "bonds_and_near_distances_that_change_most_Å_from_+1_to_0": ["Sn2–O1 2.134 → 2.073", "Sn4–O4 2.134 → 2.073", "Sn3–O3 2.134 → 2.073", "Sn1–O2 2.134 → 2.073", "O1–Ru1 1.950 → 2.008", "O2–Ru1 1.950 → 2.008"], "columns": "atom | place at x = 0, in Å from the defect's middle | move to x = 1, in Å | moments at x = 0 and 1, in μB | Bader charges likewise", "nearest_atoms": ["Ru1 | 0.00 0.00 0.00 | 0.00 0.00 0.00 | 2.12 1.54 | 2.29 2.00", "O1 | -0.89 0.89 -1.49 | -0.01 0.01 -0.06 | 0.13 0.06 | -1.16 -1.21", "O2 | -0.89 0.89 1.49 | -0.01 0.01 0.06 | 0.13 0.06 | -1.16 -1.21", "O3 | 0.89 -0.89 -1.49 | 0.01 -0.01 -0.06 | 0.13 0.06 | -1.16 -1.21", "O4 | 0.89 -0.89 1.49 | 0.01 -0.01 0.06 | 0.13 0.06 | -1.16 -1.21", "O5 | -1.39 -1.40 0.00 | -0.01 0.00 0.00 | 0.09 0.08 | -1.18 -1.21", "O6 | 1.39 1.40 0.00 | 0.01 0.00 0.00 | 0.09 0.08 | -1.18 -1.21", "Sn1 | -2.39 2.40 1.59 | 0.03 -0.03 0.01 | 0.01 0.00 | 2.63 2.63", "Sn2 | -2.39 2.40 -1.59 | 0.03 -0.03 0.00 | 0.01 0.00 | 2.63 2.63", "Sn3 | 2.39 -2.40 -1.59 | -0.03 0.03 0.00 | 0.01 0.00 | 2.63 2.63", "Sn4 | 2.39 -2.40 1.59 | -0.03 0.03 0.00 | 0.01 0.00 | 2.63 2.63"]}, "curves_in_HSE06": {"columns": "x | Q in u½Å | the cell's energy in eV above its own minimum, of Ru_Sn(+1) | of Ru_Sn(0). Brackets mark a point that the curve leaves out, as one charge's electrons are changing their state there or before it, and a dash one that wasn't obtained.", "points": ["-2.51 | -3.62 | 2.607 | (4.628)", "-1.85 | -2.67 | 1.405 | 3.314", "-1.22 | -1.76 | 0.603 | 2.014", "-0.59 | -0.86 | 0.142 | 1.041", "0.00 | 0.00 | 0.000 | 0.412", "0.25 | 0.36 | 0.025 | 0.232", "0.50 | 0.72 | 0.099 | 0.103", "0.75 | 1.08 | 0.223 | 0.026", "1.00 | 1.44 | 0.396 | 0.000", "1.58 | 2.29 | 0.988 | 0.141", "2.20 | 3.18 | 1.903 | 0.602", "2.83 | 4.08 | 3.130 | 1.403", "3.48 | 5.02 | (3.994) | 2.603"]}, "host_crystal": {"primitive_cell_Å": ["0.0000 0.0000 3.2007", "4.7596 0.0000 0.0000", "0.0000 4.7596 0.0000"], "supercell_matrix": [[-2, 2, -1], [2, -1, -2], [-2, -2, 1]], "nearest_image_Å": 12.4, "means_over_directions_in_r²SCAN": {"optical_permittivity": 4.12, "static_permittivity": 11.2, "mean_longitudinal_optical_phonon_meV": 79}, "masses_of_one_band_and_valley_in_HSE06": {"electron": {"density_of_states": 0.23, "harmonic_mean": 0.23}, "hole": {"density_of_states": 1.4, "harmonic_mean": 1.4}}}, "run_times": ["HSE06 relaxation and search for lower electronic states in our DFT code, 3 runs (120 atoms): 23 to 29 s each on one H100.", "HSE06 in our DFT code: both charges' relaxations, the points of both curves, and the searches for lower electronic states (120 atoms): 191 s on one H100.", "HSE06 relaxation of the perfect supercell, and band edges in the primitive cell, in our DFT code (120 atoms): 16 s on one H200.", "HSE06 electron–phonon couplings with the band edges in our DFT code (120 atoms): 118 s on one H100.", "DD-r²SCAN in our DFT code: both charges' relaxations, the points of both curves, and the searches for lower electronic states (120 atoms): 211 s on one H100.", "DD-r²SCAN relaxation of the perfect supercell, and band edges in the primitive cell, in our DFT code (120 atoms): 12 s on one H200.", "HISS in our DFT code: both charges' relaxations, the points of both curves, and the searches for lower electronic states (120 atoms): 218 s on one H100.", "HISS relaxation of the perfect supercell, and band edges in the primitive cell, in our DFT code (120 atoms): 22 s on one H200.", "r²SCAN in our DFT code: both charges' relaxations, the points of both curves, and the searches for lower electronic states (120 atoms): 687 s on 32 vCPUs (Intel Xeon 6975P-C).", "r²SCAN relaxation of the perfect supercell, and band edges in the primitive cell, in our DFT code (120 atoms): 14 s on 32 vCPUs (Intel Xeon)."]}